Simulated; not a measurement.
{"material": "amorphous Pr₀.₆Mg₀.₄O₁.₃ on GaN", "family": "amorphous insulators on GaN and silicon carbide", "design": {"channel": "GaN", "host": "Pr", "guest": "Mg", "share": 0.4, "nitrogen": 0}, "what": "one periodic stack of amorphous Pr₀.₆Mg₀.₄O₁.₃ and GaN(0001), with two interfaces", "formula": "Ga120Mg19Pr28H18N120O70", "method": "Quenched from the melt with the learned potential PET-MAD, and partly relaxed in r²SCAN (our DFT code) with the channel's inner planes held. The barriers use this stack's line-up, HSE06 edges for the channel, and dielectric-dependent PBE0 edges for the vibrating glass. The channel is two mirrored halves, whose backs are capped with hydrogen and face each other across a gap.", "check_against_measurements": {"summary": "Barriers for holes were compared with 18 photoemission values from three groups, mostly of simple oxides on GaN. A change of insulator within one group's values was 0.63 eV off, against 1.03 eV for predicting no change, but among the metal oxides alone it was hardly better than predicting no change. Barriers for electrons failed the same check (1.6 eV off, no better than no change), and oxynitrides, the interface's own dipole and the other properties are unchecked.", "properties": {"barrier for holes": {"bar": "missed, with an error in a change of 0.63 eV, where 0.5 was allowed and predicting no change gives 1.03", "least_change_taken_as_resolved": "0.65 eV"}}, "failed": {"barrier for electrons": "an error in a change of 1.63 eV, against a bar of 0.50 and 1.60 for predicting no change"}}, "known_limit": "Against 12 measured cases on GaN and SiC, ten of this method's conduction edges were within about 0.8 eV, as often high as low. MgO's was about 3 eV too low, and that of an oxide of Al and Ti 1.5 eV too high. So a change in the barrier for electrons between insulators was no better than predicting none. Where our DFT code holds a lanthanide's 4f shell in the core, it uses pslibrary's PAW files with an added f projector. That projector was set by agreement with VASP, so a repeat in VASP isn't wholly independent.", "caveats": ["The learned potential treated Pr as La. DFT has Pr with its 4f shell in the core, so the edges leave out any 4f levels.", "By our own rule, a cell is partly crystallised if its cations' strongest Bragg peak is over half a perfect crystal's. Glassy ones have 0.15 to 0.4 of it, and some lie between.", "The hybrid's gaps of these glasses can miss those of real films by about 2 eV either way. Silica's is 9.9 eV against a measured 8.9 (Afanas'ev and Stesmans, 2000), and MgO's barriers on GaN are 2.3 eV for holes and 0.1 for electrons, against a measured 1.2 and 2.8 (Supardan and colleagues, 2019)."], "quench_ps": 13.8, "partly_crystallised": false, "strongest_bragg_peak_of_the_cations": 0.189, "barriers_ev": {"electrons": 0.843, "holes": 1.049}, "r2scan_gap_at_one_k_point_ev": 2.284, "largest_force_left_ev_angstrom": 0.082, "structure_from_learned_potential": {"lattice_angstrom": [[9.567, 5.524, 0.0], [-9.567, 5.524, 0.0], [0.0, 0.0, 48.383]], "sites_fractional": [["Ga", 0.9998, 0.4978, 0.5802], ["Ga", 0.1618, 0.8282, 0.5812], ["Ga", 0.0011, 0.0019, 0.5814], ["Ga", 0.1673, 0.3333, 0.5816], ["Ga", 0.3344, 0.6735, 0.5805], ["Ga", 0.3291, 0.1552, 0.58], ["Ga", 0.4952, 0.4981, 0.583], ["Ga", 0.6668, 0.8329, 0.5725], ["Ga", 0.508, 0.0077, 0.5818], ["Ga", 0.6634, 0.3327, 0.5707], ["Ga", 0.8298, 0.6626, 0.5803], ["Ga", 0.8382, 0.1656, 0.5793], ["N", 0.1634, 0.6646, 0.5666], ["N", 0.3339, 0.9916, 0.5668], ["N", 0.1672, 0.1665, 0.5671], ["N", 0.3336, 0.5031, 0.5681], ["N", 0.503, 0.8391, 0.5665], ["N", 0.4944, 0.3308, 0.5669], ["N", 0.6621, 0.6621, 0.567], ["N", 0.8347, 0.9986, 0.5657], ["N", 0.6721, 0.1693, 0.5657], ["N", 0.8329, 0.4996, 0.5659], ["N", 0.996, 0.8318, 0.5675], ["N", 0.0026, 0.333, 0.5663], ["Ga", 0.1663, 0.6669, 0.5265], ["Ga", 0.333, 0.9982, 0.5267], ["Ga", 0.1664, 0.167, 0.5268], ["Ga", 0.3327, 0.5002, 0.5273], ["Ga", 0.4981, 0.8339, 0.5257], ["Ga", 0.4962, 0.3329, 0.5256], ["Ga", 0.6658, 0.6639, 0.5258], ["Ga", 0.8357, 0.0014, 0.5252], ["Ga", 0.6671, 0.1643, 0.5251], ["Ga", 0.8362, 0.5021, 0.5251], ["Ga", 0.0005, 0.834, 0.527], ["Ga", 0.0014, 0.334, 0.5264], ["N", 0.0, 0.5, 0.513], ["N", 0.1667, 0.8333, 0.513], ["N", 0.0, 0.0, 0.513], ["N", 0.1667, 0.3333, 0.513], ["N", 0.3333, 0.6667, 0.513], ["N", 0.3333, 0.1667, 0.513], ["N", 0.5, 0.5, 0.513], ["N", 0.6667, 0.8333, 0.513], ["N", 0.5, 0.0, 0.513], ["N", 0.6667, 0.3333, 0.513], ["N", 0.8333, 0.6667, 0.513], ["N", 0.8333, 0.1667, 0.513], ["Ga", 0.0, 0.5, 0.4725], ["Ga", 0.1667, 0.8333, 0.4725], ["Ga", 0.0, 0.0, 0.4725], ["Ga", 0.1667, 0.3333, 0.4725], ["Ga", 0.3333, 0.6667, 0.4725], ["Ga", 0.3333, 0.1667, 0.4725], ["Ga", 0.5, 0.5, 0.4725], ["Ga", 0.6667, 0.8333, 0.4725], ["Ga", 0.5, 0.0, 0.4725], ["Ga", 0.6667, 0.3333, 0.4725], ["Ga", 0.8333, 0.6667, 0.4725], ["Ga", 0.8333, 0.1667, 0.4725], ["N", 0.1667, 0.6667, 0.4593], ["N", 0.3333, 1.0, 0.4593], ["N", 0.1667, 0.1667, 0.4593], ["N", 0.3333, 0.5, 0.4593], ["N", 0.5, 0.8333, 0.4593], ["N", 0.5, 0.3333, 0.4593], ["N", 0.6667, 0.6667, 0.4593], ["N", 0.8333, 1.0, 0.4593], ["N", 0.6667, 0.1667, 0.4593], ["N", 0.8333, 0.5, 0.4593], ["N", 0.0, 0.8333, 0.4593], ["N", 1.0, 0.3333, 0.4593], ["Ga", 0.1667, 0.6667, 0.4189], ["Ga", 0.3333, 1.0, 0.4189], ["Ga", 0.1667, 0.1667, 0.4189], ["Ga", 0.3333, 0.5, 0.4189], ["Ga", 0.5, 0.8333, 0.4189], ["Ga", 0.5, 0.3333, 0.4189], ["Ga", 0.6667, 0.6667, 0.4189], ["Ga", 0.8333, 1.0, 0.4189], ["Ga", 0.6667, 0.1667, 0.4189], ["Ga", 0.8333, 0.5, 0.4189], ["Ga", 0.0, 0.8333, 0.4189], ["Ga", 1.0, 0.3333, 0.4189], ["N", 0.0, 0.5, 0.4056], ["N", 0.1667, 0.8333, 0.4056], ["N", 0.0, 0.0, 0.4056], ["N", 0.1667, 0.3333, 0.4056], ["N", 0.3333, 0.6667, 0.4056], ["N", 0.3333, 0.1667, 0.4056], ["N", 0.5, 0.5, 0.4056], ["N", 0.6667, 0.8333, 0.4056], ["N", 0.5, 0.0, 0.4056], ["N", 0.6667, 0.3333, 0.4056], ["N", 0.8333, 0.6667, 0.4056], ["N", 0.8333, 0.1667, 0.4056], ["Ga", 0.0, 0.5, 0.3652], ["Ga", 0.1667, 0.8333, 0.3652], ["Ga", 0.0, 0.0, 0.3652], ["Ga", 0.1667, 0.3333, 0.3652], ["Ga", 0.3333, 0.6667, 0.3652], ["Ga", 0.3333, 0.1667, 0.3652], ["Ga", 0.5, 0.5, 0.3652], ["Ga", 0.6667, 0.8333, 0.3652], ["Ga", 0.5, 0.0, 0.3652], ["Ga", 0.6667, 0.3333, 0.3652], ["Ga", 0.8333, 0.6667, 0.3652], ["Ga", 0.8333, 0.1667, 0.3652], ["N", 0.1667, 0.6667, 0.352], ["N", 0.3333, 1.0, 0.352], ["N", 0.1667, 0.1667, 0.352], ["N", 0.3333, 0.5, 0.352], ["N", 0.5, 0.8333, 0.352], ["N", 0.5, 0.3333, 0.352], ["N", 0.6667, 0.6667, 0.352], ["N", 0.8333, 1.0, 0.352], ["N", 0.6667, 0.1667, 0.352], ["N", 0.8333, 0.5, 0.352], ["N", 0.0, 0.8333, 0.352], ["N", 1.0, 0.3333, 0.352], ["H", 0.3333, 1.0, 0.3309], ["H", 0.1667, 0.1667, 0.3309], ["H", 0.3333, 0.5, 0.3309], ["H", 0.5, 0.8333, 0.3309], ["H", 0.6667, 0.6667, 0.3309], ["H", 0.6667, 0.1667, 0.3309], ["H", 0.8333, 0.5, 0.3309], ["H", 0.0, 0.8333, 0.3309], ["H", 1.0, 0.3333, 0.3309], ["Ga", 0.9961, 0.4954, 0.9993], ["Ga", 0.1694, 0.8351, 0.9988], ["Ga", 0.0028, 0.0072, 0.0016], ["Ga", 0.1701, 0.3377, 0.0014], ["Ga", 0.3418, 0.6669, 0.9978], ["Ga", 0.3315, 0.166, 0.9999], ["Ga", 0.5032, 0.4991, 0.0023], ["Ga", 0.6723, 0.8372, 0.9995], ["Ga", 0.5012, 0.9978, 0.9996], ["Ga", 0.6623, 0.3315, 0.0004], ["Ga", 0.8345, 0.6669, 0.0004], ["Ga", 0.8335, 0.1662, 0.0034], ["N", 0.1694, 0.6657, 0.0107], ["N", 0.3342, 0.9987, 0.0129], ["N", 0.17, 0.1711, 0.0143], ["N", 0.3378, 0.5034, 0.0138], ["N", 0.5028, 0.8332, 0.0126], ["N", 0.4984, 0.3307, 0.0142], ["N", 0.6698, 0.6686, 0.0136], ["N", 0.8341, 0.9995, 0.0148], ["N", 0.6638, 0.1663, 0.0137], ["N", 0.8313, 0.4988, 0.0131], ["N", 0.0024, 0.835, 0.0123], ["N", 0.0018, 0.3353, 0.0142], ["Ga", 0.1676, 0.6666, 0.0525], ["Ga", 0.3336, 0.9998, 0.0533], ["Ga", 0.1676, 0.1675, 0.0541], ["Ga", 0.3339, 0.501, 0.0539], ["Ga", 0.5003, 0.8331, 0.0532], ["Ga", 0.4997, 0.3325, 0.0541], ["Ga", 0.6674, 0.6675, 0.0538], ["Ga", 0.8331, 0.9992, 0.0545], ["Ga", 0.6655, 0.1664, 0.054], ["Ga", 0.8331, 0.4996, 0.0536], ["Ga", 0.0007, 0.8335, 0.0534], ["Ga", 0.0007, 0.3342, 0.0542], ["N", 0.0, 0.5, 0.0669], ["N", 0.1667, 0.8333, 0.0669], ["N", 0.0, 0.0, 0.0669], ["N", 0.1667, 0.3333, 0.0669], ["N", 0.3333, 0.6667, 0.0669], ["N", 0.3333, 0.1667, 0.0669], ["N", 0.5, 0.5, 0.0669], ["N", 0.6667, 0.8333, 0.0669], ["N", 0.5, 0.0, 0.0669], ["N", 0.6667, 0.3333, 0.0669], ["N", 0.8333, 0.6667, 0.0669], ["N", 0.8333, 0.1667, 0.0669], ["Ga", 0.0, 0.5, 0.1074], ["Ga", 0.1667, 0.8333, 0.1074], ["Ga", 0.0, 0.0, 0.1074], ["Ga", 0.1667, 0.3333, 0.1074], ["Ga", 0.3333, 0.6667, 0.1074], ["Ga", 0.3333, 0.1667, 0.1074], ["Ga", 0.5, 0.5, 0.1074], ["Ga", 0.6667, 0.8333, 0.1074], ["Ga", 0.5, 0.0, 0.1074], ["Ga", 0.6667, 0.3333, 0.1074], ["Ga", 0.8333, 0.6667, 0.1074], ["Ga", 0.8333, 0.1667, 0.1074], ["N", 0.1667, 0.6667, 0.1206], ["N", 0.3333, 1.0, 0.1206], ["N", 0.1667, 0.1667, 0.1206], ["N", 0.3333, 0.5, 0.1206], ["N", 0.5, 0.8333, 0.1206], ["N", 0.5, 0.3333, 0.1206], ["N", 0.6667, 0.6667, 0.1206], ["N", 0.8333, 1.0, 0.1206], ["N", 0.6667, 0.1667, 0.1206], ["N", 0.8333, 0.5, 0.1206], ["N", 0.0, 0.8333, 0.1206], ["N", 1.0, 0.3333, 0.1206], ["Ga", 0.1667, 0.6667, 0.161], ["Ga", 0.3333, 1.0, 0.161], ["Ga", 0.1667, 0.1667, 0.161], ["Ga", 0.3333, 0.5, 0.161], ["Ga", 0.5, 0.8333, 0.161], ["Ga", 0.5, 0.3333, 0.161], ["Ga", 0.6667, 0.6667, 0.161], ["Ga", 0.8333, 1.0, 0.161], ["Ga", 0.6667, 0.1667, 0.161], ["Ga", 0.8333, 0.5, 0.161], ["Ga", 0.0, 0.8333, 0.161], ["Ga", 1.0, 0.3333, 0.161], ["N", 0.0, 0.5, 0.1743], ["N", 0.1667, 0.8333, 0.1743], ["N", 0.0, 0.0, 0.1743], ["N", 0.1667, 0.3333, 0.1743], ["N", 0.3333, 0.6667, 0.1743], ["N", 0.3333, 0.1667, 0.1743], ["N", 0.5, 0.5, 0.1743], ["N", 0.6667, 0.8333, 0.1743], ["N", 0.5, 0.0, 0.1743], ["N", 0.6667, 0.3333, 0.1743], ["N", 0.8333, 0.6667, 0.1743], ["N", 0.8333, 0.1667, 0.1743], ["Ga", 0.0, 0.5, 0.2147], ["Ga", 0.1667, 0.8333, 0.2147], ["Ga", 0.0, 0.0, 0.2147], ["Ga", 0.1667, 0.3333, 0.2147], ["Ga", 0.3333, 0.6667, 0.2147], ["Ga", 0.3333, 0.1667, 0.2147], ["Ga", 0.5, 0.5, 0.2147], ["Ga", 0.6667, 0.8333, 0.2147], ["Ga", 0.5, 0.0, 0.2147], ["Ga", 0.6667, 0.3333, 0.2147], ["Ga", 0.8333, 0.6667, 0.2147], ["Ga", 0.8333, 0.1667, 0.2147], ["N", 0.1667, 0.6667, 0.2279], ["N", 0.3333, 1.0, 0.2279], ["N", 0.1667, 0.1667, 0.2279], ["N", 0.3333, 0.5, 0.2279], ["N", 0.5, 0.8333, 0.2279], ["N", 0.5, 0.3333, 0.2279], ["N", 0.6667, 0.6667, 0.2279], ["N", 0.8333, 1.0, 0.2279], ["N", 0.6667, 0.1667, 0.2279], ["N", 0.8333, 0.5, 0.2279], ["N", 0.0, 0.8333, 0.2279], ["N", 1.0, 0.3333, 0.2279], ["H", 0.3333, 1.0, 0.249], ["H", 0.1667, 0.1667, 0.249], ["H", 0.3333, 0.5, 0.249], ["H", 0.5, 0.8333, 0.249], ["H", 0.6667, 0.6667, 0.249], ["H", 0.6667, 0.1667, 0.249], ["H", 0.8333, 0.5, 0.249], ["H", 0.0, 0.8333, 0.249], ["H", 1.0, 0.3333, 0.249], ["Mg", 0.2307, 0.5644, 0.7539], ["Pr", 0.0184, 0.3705, 0.8141], ["Pr", 0.6902, 0.3959, 0.8161], ["O", 0.4916, 0.4794, 0.6204], ["Mg", 0.8114, 0.4879, 0.9453], ["O", 0.6768, 0.6577, 0.7363], ["Pr", 0.6133, 0.0793, 0.7599], ["Mg", 0.6751, 0.1716, 0.949], ["Mg", 0.3707, 0.0912, 0.8179], ["Pr", 0.2806, 0.3166, 0.7711], ["O", 0.3514, 0.7526, 0.9018], ["O", 0.6115, 0.6867, 0.91], ["O", 0.8435, 0.1583, 0.6166], ["O", 0.3231, 0.0894, 0.6772], ["O", 0.7647, 0.4953, 0.907], ["O", 0.4755, 0.1012, 0.8529], ["Pr", 0.3258, 0.2747, 0.6462], ["O", 0.0657, 0.5325, 0.7327], ["O", 0.5586, 0.1673, 0.7992], ["O", 0.3351, 0.1624, 0.9623], ["O", 0.6458, 0.9829, 0.8667], ["O", 0.8068, 0.6374, 0.6175], ["O", 0.9806, 0.4828, 0.6178], ["O", 0.329, 0.2478, 0.8218], ["Pr", 0.3416, 0.7391, 0.8092], ["O", 0.4151, 0.0296, 0.7305], ["Mg", 0.3518, 0.4821, 0.9459], ["O", 0.1276, 0.3154, 0.8533], ["Pr", 0.2801, 0.5337, 0.8763], ["O", 0.1775, 0.3631, 0.9637], ["O", 0.9194, 0.019, 0.8466], ["O", 0.167, 0.3306, 0.6199], ["O", 0.5104, 0.4916, 0.964], ["Pr", 0.1435, 0.0342, 0.7085], ["Pr", 0.8697, 0.6554, 0.7154], ["O", 0.4473, 0.6269, 0.838], ["Mg", 0.6587, 0.6577, 0.9479], ["O", 0.1908, 0.6473, 0.8507], ["Pr", 0.3476, 0.9334, 0.6426], ["O", 0.7556, 0.9792, 0.7542], ["Pr", 0.8918, 0.1699, 0.8752], ["Mg", 0.6694, 0.5776, 0.8869], ["O", 0.5854, 0.909, 0.808], ["Mg", 0.45, 0.459, 0.8258], ["O", 0.3207, 0.1215, 0.6167], ["O", 0.5285, 0.4736, 0.7889], ["O", 0.7258, 0.2685, 0.7279], ["Mg", 0.9977, 0.1736, 0.6391], ["O", 0.6844, 0.8312, 0.9618], ["O", 0.8388, 0.7293, 0.8675], ["Mg", 0.5894, 0.115, 0.886], ["Mg", 0.4788, 0.323, 0.9442], ["Mg", 0.6229, 0.4787, 0.7554], ["O", 0.9242, 0.5501, 0.8216], ["Mg", 0.9861, 0.9256, 0.8724], ["O", 0.875, 0.2658, 0.7762], ["Pr", 0.2524, 0.8019, 0.7204], ["O", 0.0442, 0.8197, 0.745], ["O", 0.9863, 0.0072, 0.619], ["O", 0.6498, 0.3253, 0.9611], ["O", 0.2292, 0.4975, 0.7905], ["O", 0.8006, 0.7795, 0.802], ["Mg", 0.9376, 0.1269, 0.7662], ["O", 0.7274, 0.6494, 0.6768], ["Pr", 0.7854, 0.2993, 0.6383], ["Pr", 0.9819, 0.7469, 0.7917], ["O", 0.4244, 0.0915, 0.9082], ["O", 0.8283, 0.6616, 0.9611], ["Pr", 0.3738, 0.2365, 0.8773], ["O", 0.3613, 0.6611, 0.9587], ["Pr", 0.9411, 0.5658, 0.8738], ["O", 0.2978, 0.75, 0.6782], ["O", 0.5067, 0.9981, 0.9607], ["O", 0.9643, 0.3218, 0.6652], ["Pr", 0.1646, 0.6455, 0.9359], ["O", 0.0854, 0.7705, 0.901], ["O", 0.3039, 0.4697, 0.7338], ["O", 0.6088, 0.3482, 0.6582], ["O", 0.9685, 0.0236, 0.9056], ["O", 0.9735, 0.4901, 0.9613], ["O", 0.5718, 0.445, 0.8548], ["Pr", 0.6366, 0.7696, 0.7724], ["Pr", 0.6962, 0.8184, 0.8439], ["Pr", 0.5694, 0.8631, 0.925], ["O", 0.3404, 0.7145, 0.617], ["Pr", 0.2748, 0.8774, 0.8702], ["O", 0.3722, 0.3777, 0.9134], ["Mg", 0.6566, 0.5321, 0.6431], ["O", 0.491, 0.3737, 0.7255], ["O", 0.7939, 0.2651, 0.8431], ["Pr", 0.4912, 0.5662, 0.7032], ["Pr", 0.9977, 0.207, 0.9384], ["O", 0.7346, 0.1454, 0.9128], ["O", 0.1794, 0.0319, 0.8604], ["O", 0.0477, 0.8145, 0.6881], ["O", 0.0123, 0.0353, 0.9641], ["Mg", 0.1213, 0.1498, 0.8328], ["Mg", 0.8815, 0.4034, 0.7503], ["O", 0.0727, 0.1929, 0.7963], ["Pr", 0.0922, 0.3324, 0.7039], ["O", 0.5471, 0.0545, 0.6183], ["Mg", 0.3518, 0.0153, 0.9457], ["O", 0.0823, 0.1387, 0.6749], ["Pr", 0.9595, 0.8229, 0.644], ["O", 0.0909, 0.1769, 0.7382], ["O", 0.2959, 0.4462, 0.6756], ["O", 0.1377, 0.8172, 0.6192], ["O", 0.8108, 0.5221, 0.7658], ["O", 0.0637, 0.4591, 0.9007], ["O", 0.8243, 0.1618, 0.9662], ["Mg", 0.6223, 0.0775, 0.831], ["O", 0.3785, 0.7597, 0.7578], ["Pr", 0.1883, 0.5456, 0.6449], ["Pr", 0.9894, 0.8679, 0.936], ["Pr", 0.5397, 0.2277, 0.7008], ["O", 0.177, 0.8481, 0.9595], ["O", 0.2443, 0.8866, 0.8133]]}, "structure_after_r2scan": {"lattice_angstrom": [[9.567, 5.524, 0.0], [-9.567, 5.524, 0.0], [0.0, 0.0, 48.383]], "sites_fractional": [["Ga", 0.0006, 0.4989, 0.5803], ["Ga", 0.1616, 0.8286, 0.5815], ["Ga", 0.0009, 0.0021, 0.5818], ["Ga", 0.1674, 0.3338, 0.5819], ["Ga", 0.335, 0.6748, 0.5807], ["Ga", 0.3283, 0.1557, 0.5802], ["Ga", 0.4952, 0.4978, 0.5831], ["Ga", 0.6673, 0.8336, 0.5731], ["Ga", 0.508, 0.0077, 0.5823], ["Ga", 0.6632, 0.3324, 0.5715], ["Ga", 0.8306, 0.6635, 0.5806], ["Ga", 0.8377, 0.1661, 0.5799], ["N", 0.1639, 0.6657, 0.5665], ["N", 0.3339, 0.9922, 0.5669], ["N", 0.1664, 0.1668, 0.5671], ["N", 0.3339, 0.5038, 0.5681], ["N", 0.5037, 0.8397, 0.5665], ["N", 0.4945, 0.3308, 0.5669], ["N", 0.6625, 0.6627, 0.5672], ["N", 0.8349, 0.9996, 0.5659], ["N", 0.672, 0.1692, 0.5658], ["N", 0.8328, 0.4999, 0.5661], ["N", 0.9964, 0.8326, 0.5675], ["N", 0.0025, 0.3334, 0.5665], ["Ga", 0.1664, 0.6671, 0.5267], ["Ga", 0.333, 0.9981, 0.527], ["Ga", 0.1662, 0.1671, 0.527], ["Ga", 0.3327, 0.5002, 0.5275], ["Ga", 0.4984, 0.8341, 0.526], ["Ga", 0.4963, 0.3329, 0.5259], ["Ga", 0.6658, 0.6642, 0.5261], ["Ga", 0.8357, 0.0015, 0.5256], ["Ga", 0.6672, 0.1645, 0.5255], ["Ga", 0.8359, 0.502, 0.5255], ["Ga", 0.0005, 0.8342, 0.5271], ["Ga", 0.0014, 0.3339, 0.5267], ["N", 0.0, 0.5, 0.513], ["N", 0.1667, 0.8333, 0.513], ["N", 0.0, 0.0, 0.513], ["N", 0.1667, 0.3333, 0.513], ["N", 0.3333, 0.6667, 0.513], ["N", 0.3333, 0.1667, 0.513], ["N", 0.5, 0.5, 0.513], ["N", 0.6667, 0.8333, 0.513], ["N", 0.5, 0.0, 0.513], ["N", 0.6667, 0.3333, 0.513], ["N", 0.8333, 0.6667, 0.513], ["N", 0.8333, 0.1667, 0.513], ["Ga", 0.0, 0.5, 0.4725], ["Ga", 0.1667, 0.8333, 0.4725], ["Ga", 0.0, 0.0, 0.4725], ["Ga", 0.1667, 0.3333, 0.4725], ["Ga", 0.3333, 0.6667, 0.4725], ["Ga", 0.3333, 0.1667, 0.4725], ["Ga", 0.5, 0.5, 0.4725], ["Ga", 0.6667, 0.8333, 0.4725], ["Ga", 0.5, 0.0, 0.4725], ["Ga", 0.6667, 0.3333, 0.4725], ["Ga", 0.8333, 0.6667, 0.4725], ["Ga", 0.8333, 0.1667, 0.4725], ["N", 0.1667, 0.6667, 0.4593], ["N", 0.3333, 1.0, 0.4593], ["N", 0.1667, 0.1667, 0.4593], ["N", 0.3333, 0.5, 0.4593], ["N", 0.5, 0.8333, 0.4593], ["N", 0.5, 0.3333, 0.4593], ["N", 0.6667, 0.6667, 0.4593], ["N", 0.8333, 1.0, 0.4593], ["N", 0.6667, 0.1667, 0.4593], ["N", 0.8333, 0.5, 0.4593], ["N", 0.0, 0.8333, 0.4593], ["N", 1.0, 0.3333, 0.4593], ["Ga", 0.1667, 0.6667, 0.4189], ["Ga", 0.3333, 1.0, 0.4189], ["Ga", 0.1667, 0.1667, 0.4189], ["Ga", 0.3333, 0.5, 0.4189], ["Ga", 0.5, 0.8333, 0.4189], ["Ga", 0.5, 0.3333, 0.4189], ["Ga", 0.6667, 0.6667, 0.4189], ["Ga", 0.8333, 1.0, 0.4189], ["Ga", 0.6667, 0.1667, 0.4189], ["Ga", 0.8333, 0.5, 0.4189], ["Ga", 0.0, 0.8333, 0.4189], ["Ga", 1.0, 0.3333, 0.4189], ["N", 0.0, 0.5, 0.4056], ["N", 0.1667, 0.8333, 0.4056], ["N", 0.0, 0.0, 0.4056], ["N", 0.1667, 0.3333, 0.4056], ["N", 0.3333, 0.6667, 0.4056], ["N", 0.3333, 0.1667, 0.4056], ["N", 0.5, 0.5, 0.4056], ["N", 0.6667, 0.8333, 0.4056], ["N", 0.5, 0.0, 0.4056], ["N", 0.6667, 0.3333, 0.4056], ["N", 0.8333, 0.6667, 0.4056], ["N", 0.8333, 0.1667, 0.4056], ["Ga", 0.0, 0.5, 0.3652], ["Ga", 0.1667, 0.8333, 0.3652], ["Ga", 0.0, 0.0, 0.3652], ["Ga", 0.1667, 0.3333, 0.3652], ["Ga", 0.3333, 0.6667, 0.3652], ["Ga", 0.3333, 0.1667, 0.3652], ["Ga", 0.5, 0.5, 0.3652], ["Ga", 0.6667, 0.8333, 0.3652], ["Ga", 0.5, 0.0, 0.3652], ["Ga", 0.6667, 0.3333, 0.3652], ["Ga", 0.8333, 0.6667, 0.3652], ["Ga", 0.8333, 0.1667, 0.3652], ["N", 0.1667, 0.6667, 0.352], ["N", 0.3333, 1.0, 0.352], ["N", 0.1667, 0.1667, 0.352], ["N", 0.3333, 0.5, 0.352], ["N", 0.5, 0.8333, 0.352], ["N", 0.5, 0.3333, 0.352], ["N", 0.6667, 0.6667, 0.352], ["N", 0.8333, 1.0, 0.352], ["N", 0.6667, 0.1667, 0.352], ["N", 0.8333, 0.5, 0.352], ["N", 0.0, 0.8333, 0.352], ["N", 1.0, 0.3333, 0.352], ["H", 0.3333, 1.0, 0.3309], ["H", 0.1667, 0.1667, 0.3309], ["H", 0.3333, 0.5, 0.3309], ["H", 0.5, 0.8333, 0.3309], ["H", 0.6667, 0.6667, 0.3309], ["H", 0.6667, 0.1667, 0.3309], ["H", 0.8333, 0.5, 0.3309], ["H", 0.0, 0.8333, 0.3309], ["H", 1.0, 0.3333, 0.3309], ["Ga", 0.9959, 0.4962, 0.999], ["Ga", 0.168, 0.8349, 0.9984], ["Ga", 0.002, 0.0062, 0.0014], ["Ga", 0.1686, 0.3367, 0.0011], ["Ga", 0.34, 0.6662, 0.9973], ["Ga", 0.3309, 0.1666, 0.9998], ["Ga", 0.5015, 0.4979, 0.0016], ["Ga", 0.671, 0.8372, 0.999], ["Ga", 0.4998, 0.9968, 0.9992], ["Ga", 0.6614, 0.3307, 0.0002], ["Ga", 0.8327, 0.6662, 0.0001], ["Ga", 0.8331, 0.1669, 0.0032], ["N", 0.1692, 0.6664, 0.0107], ["N", 0.3333, 0.9986, 0.0126], ["N", 0.169, 0.1705, 0.0142], ["N", 0.3369, 0.503, 0.0135], ["N", 0.5014, 0.8323, 0.0124], ["N", 0.4982, 0.3311, 0.014], ["N", 0.668, 0.668, 0.0132], ["N", 0.8332, 0.9994, 0.0146], ["N", 0.6625, 0.1655, 0.0136], ["N", 0.8302, 0.4986, 0.013], ["N", 0.0011, 0.834, 0.0122], ["N", 0.0015, 0.3361, 0.0142], ["Ga", 0.1677, 0.6668, 0.0523], ["Ga", 0.3335, 0.9998, 0.0531], ["Ga", 0.1675, 0.1676, 0.054], ["Ga", 0.3338, 0.501, 0.0536], ["Ga", 0.5, 0.833, 0.0529], ["Ga", 0.4997, 0.3327, 0.0539], ["Ga", 0.6671, 0.6673, 0.0535], ["Ga", 0.8329, 0.9991, 0.0542], ["Ga", 0.6652, 0.1663, 0.0538], ["Ga", 0.8329, 0.4996, 0.0534], ["Ga", 0.0005, 0.8333, 0.0532], ["Ga", 0.0007, 0.3344, 0.054], ["N", 0.0, 0.5, 0.0669], ["N", 0.1667, 0.8333, 0.0669], ["N", 0.0, 0.0, 0.0669], ["N", 0.1667, 0.3333, 0.0669], ["N", 0.3333, 0.6667, 0.0669], ["N", 0.3333, 0.1667, 0.0669], ["N", 0.5, 0.5, 0.0669], ["N", 0.6667, 0.8333, 0.0669], ["N", 0.5, 0.0, 0.0669], ["N", 0.6667, 0.3333, 0.0669], ["N", 0.8333, 0.6667, 0.0669], ["N", 0.8333, 0.1667, 0.0669], ["Ga", 0.0, 0.5, 0.1074], ["Ga", 0.1667, 0.8333, 0.1074], ["Ga", 0.0, 0.0, 0.1074], ["Ga", 0.1667, 0.3333, 0.1074], ["Ga", 0.3333, 0.6667, 0.1074], ["Ga", 0.3333, 0.1667, 0.1074], ["Ga", 0.5, 0.5, 0.1074], ["Ga", 0.6667, 0.8333, 0.1074], ["Ga", 0.5, 0.0, 0.1074], ["Ga", 0.6667, 0.3333, 0.1074], ["Ga", 0.8333, 0.6667, 0.1074], ["Ga", 0.8333, 0.1667, 0.1074], ["N", 0.1667, 0.6667, 0.1206], ["N", 0.3333, 1.0, 0.1206], ["N", 0.1667, 0.1667, 0.1206], ["N", 0.3333, 0.5, 0.1206], ["N", 0.5, 0.8333, 0.1206], ["N", 0.5, 0.3333, 0.1206], ["N", 0.6667, 0.6667, 0.1206], ["N", 0.8333, 1.0, 0.1206], ["N", 0.6667, 0.1667, 0.1206], ["N", 0.8333, 0.5, 0.1206], ["N", 0.0, 0.8333, 0.1206], ["N", 1.0, 0.3333, 0.1206], ["Ga", 0.1667, 0.6667, 0.161], ["Ga", 0.3333, 1.0, 0.161], ["Ga", 0.1667, 0.1667, 0.161], ["Ga", 0.3333, 0.5, 0.161], ["Ga", 0.5, 0.8333, 0.161], ["Ga", 0.5, 0.3333, 0.161], ["Ga", 0.6667, 0.6667, 0.161], ["Ga", 0.8333, 1.0, 0.161], ["Ga", 0.6667, 0.1667, 0.161], ["Ga", 0.8333, 0.5, 0.161], ["Ga", 0.0, 0.8333, 0.161], ["Ga", 1.0, 0.3333, 0.161], ["N", 0.0, 0.5, 0.1743], ["N", 0.1667, 0.8333, 0.1743], ["N", 0.0, 0.0, 0.1743], ["N", 0.1667, 0.3333, 0.1743], ["N", 0.3333, 0.6667, 0.1743], ["N", 0.3333, 0.1667, 0.1743], ["N", 0.5, 0.5, 0.1743], ["N", 0.6667, 0.8333, 0.1743], ["N", 0.5, 0.0, 0.1743], ["N", 0.6667, 0.3333, 0.1743], ["N", 0.8333, 0.6667, 0.1743], ["N", 0.8333, 0.1667, 0.1743], ["Ga", 0.0, 0.5, 0.2147], ["Ga", 0.1667, 0.8333, 0.2147], ["Ga", 0.0, 0.0, 0.2147], ["Ga", 0.1667, 0.3333, 0.2147], ["Ga", 0.3333, 0.6667, 0.2147], ["Ga", 0.3333, 0.1667, 0.2147], ["Ga", 0.5, 0.5, 0.2147], ["Ga", 0.6667, 0.8333, 0.2147], ["Ga", 0.5, 0.0, 0.2147], ["Ga", 0.6667, 0.3333, 0.2147], ["Ga", 0.8333, 0.6667, 0.2147], ["Ga", 0.8333, 0.1667, 0.2147], ["N", 0.1667, 0.6667, 0.2279], ["N", 0.3333, 1.0, 0.2279], ["N", 0.1667, 0.1667, 0.2279], ["N", 0.3333, 0.5, 0.2279], ["N", 0.5, 0.8333, 0.2279], ["N", 0.5, 0.3333, 0.2279], ["N", 0.6667, 0.6667, 0.2279], ["N", 0.8333, 1.0, 0.2279], ["N", 0.6667, 0.1667, 0.2279], ["N", 0.8333, 0.5, 0.2279], ["N", 0.0, 0.8333, 0.2279], ["N", 1.0, 0.3333, 0.2279], ["H", 0.3333, 1.0, 0.249], ["H", 0.1667, 0.1667, 0.249], ["H", 0.3333, 0.5, 0.249], ["H", 0.5, 0.8333, 0.249], ["H", 0.6667, 0.6667, 0.249], ["H", 0.6667, 0.1667, 0.249], ["H", 0.8333, 0.5, 0.249], ["H", 0.0, 0.8333, 0.249], ["H", 1.0, 0.3333, 0.249], ["Mg", 0.2323, 0.5691, 0.7537], ["Pr", 0.0119, 0.3738, 0.8153], ["Pr", 0.6839, 0.3895, 0.8151], ["O", 0.4925, 0.4781, 0.6203], ["Mg", 0.8088, 0.4862, 0.945], ["O", 0.6781, 0.6659, 0.7366], ["Pr", 0.6039, 0.0801, 0.7595], ["Mg", 0.6721, 0.1687, 0.9485], ["Mg", 0.3605, 0.0833, 0.8178], ["Pr", 0.2719, 0.3212, 0.7727], ["O", 0.3492, 0.7533, 0.9007], ["O", 0.6117, 0.6864, 0.909], ["O", 0.8435, 0.1603, 0.617], ["O", 0.3271, 0.0964, 0.6765], ["O", 0.7568, 0.4875, 0.9069], ["O", 0.4641, 0.088, 0.8529], ["Pr", 0.3249, 0.2779, 0.6467], ["O", 0.0655, 0.532, 0.7323], ["O", 0.5501, 0.1592, 0.7996], ["O", 0.3363, 0.1645, 0.9623], ["O", 0.6407, 0.9775, 0.8663], ["O", 0.8077, 0.6399, 0.6178], ["O", 0.9847, 0.4886, 0.6177], ["O", 0.3196, 0.2421, 0.8222], ["Pr", 0.3371, 0.7342, 0.8097], ["O", 0.4068, 0.0342, 0.7299], ["Mg", 0.3458, 0.4778, 0.9451], ["O", 0.1158, 0.3119, 0.8535], ["Pr", 0.2731, 0.529, 0.8763], ["O", 0.1746, 0.3568, 0.9634], ["O", 0.9131, 0.0135, 0.8463], ["O", 0.1684, 0.3322, 0.62], ["O", 0.5058, 0.4879, 0.9631], ["Pr", 0.1501, 0.0419, 0.709], ["Pr", 0.8693, 0.6623, 0.7168], ["O", 0.4415, 0.619, 0.8384], ["Mg", 0.6527, 0.656, 0.9472], ["O", 0.1801, 0.6386, 0.8499], ["Pr", 0.3434, 0.9382, 0.6428], ["O", 0.7507, 0.9869, 0.7533], ["Pr", 0.8822, 0.1602, 0.8748], ["Mg", 0.6647, 0.5718, 0.8863], ["O", 0.5783, 0.9012, 0.8083], ["Mg", 0.4481, 0.4539, 0.826], ["O", 0.3142, 0.1212, 0.6166], ["O", 0.5211, 0.4603, 0.7889], ["O", 0.7226, 0.2653, 0.7282], ["Mg", 0.9994, 0.1761, 0.6394], ["O", 0.6796, 0.8296, 0.9613], ["O", 0.8333, 0.7219, 0.8664], ["Mg", 0.5843, 0.112, 0.8856], ["Mg", 0.4775, 0.3199, 0.9426], ["Mg", 0.6199, 0.4845, 0.7552], ["O", 0.9197, 0.5456, 0.8208], ["Mg", 0.9783, 0.9201, 0.8721], ["O", 0.8646, 0.2691, 0.7777], ["Pr", 0.246, 0.8027, 0.721], ["O", 0.0528, 0.8239, 0.7454], ["O", 0.982, 0.0056, 0.6192], ["O", 0.6483, 0.3234, 0.961], ["O", 0.223, 0.5012, 0.7906], ["O", 0.7884, 0.7737, 0.8015], ["Mg", 0.9314, 0.1339, 0.7662], ["O", 0.7268, 0.6505, 0.6769], ["Pr", 0.7944, 0.3089, 0.6391], ["Pr", 0.9744, 0.743, 0.7921], ["O", 0.4278, 0.1037, 0.9087], ["O", 0.8231, 0.6604, 0.9607], ["Pr", 0.3694, 0.2306, 0.8764], ["O", 0.3549, 0.6577, 0.9582], ["Pr", 0.9337, 0.5571, 0.8732], ["O", 0.2855, 0.7512, 0.6774], ["O", 0.5035, 0.9953, 0.9603], ["O", 0.9702, 0.3338, 0.6664], ["Pr", 0.1621, 0.6473, 0.9348], ["O", 0.0774, 0.7631, 0.9008], ["O", 0.311, 0.4771, 0.7344], ["O", 0.614, 0.3497, 0.6579], ["O", 0.9588, 0.0164, 0.9056], ["O", 0.9739, 0.4971, 0.9614], ["O", 0.5707, 0.435, 0.8538], ["Pr", 0.6314, 0.7783, 0.7715], ["Pr", 0.6903, 0.8122, 0.8434], ["Pr", 0.568, 0.8632, 0.9236], ["O", 0.3425, 0.7198, 0.6169], ["Pr", 0.2633, 0.8689, 0.869], ["O", 0.3652, 0.3786, 0.9114], ["Mg", 0.6572, 0.5325, 0.6431], ["O", 0.4996, 0.3828, 0.7235], ["O", 0.7864, 0.2649, 0.8447], ["Pr", 0.4995, 0.5715, 0.7023], ["Pr", 0.9943, 0.197, 0.9387], ["O", 0.7238, 0.1277, 0.913], ["O", 0.1728, 0.0277, 0.8611], ["O", 0.0465, 0.8241, 0.6887], ["O", 0.0107, 0.0303, 0.9641], ["Mg", 0.1118, 0.1478, 0.8329], ["Mg", 0.8787, 0.4035, 0.7502], ["O", 0.0639, 0.1955, 0.7968], ["Pr", 0.1042, 0.3403, 0.7041], ["O", 0.5449, 0.0552, 0.6185], ["Mg", 0.3499, 0.0162, 0.9455], ["O", 0.0904, 0.149, 0.6748], ["Pr", 0.9581, 0.8233, 0.6446], ["O", 0.0909, 0.1806, 0.7386], ["O", 0.3001, 0.4553, 0.6749], ["O", 0.1349, 0.8179, 0.6194], ["O", 0.8108, 0.5284, 0.764], ["O", 0.0581, 0.4581, 0.9012], ["O", 0.8245, 0.1677, 0.9662], ["Mg", 0.6158, 0.0715, 0.8308], ["O", 0.3775, 0.765, 0.7582], ["Pr", 0.1912, 0.5521, 0.6456], ["Pr", 0.9826, 0.8595, 0.9355], ["Pr", 0.5418, 0.2328, 0.7005], ["O", 0.1732, 0.8477, 0.9589], ["O", 0.2309, 0.8762, 0.8142]]}, "definitions": "The barrier for holes is the channel's valence edge less the insulator's, and that for electrons is the insulator's conduction edge less the channel's. By our own rule, the glass's valence edge passes over one filled level for every 20 anions, which in oxides usually puts it 0.2 to 0.7 eV under the highest, and with nitrogen can put it further. Its conduction edge passes over up to as many empty levels that are spread over fewer than ten atoms.", "run_times": ["r²SCAN and HSE06 on the channel's crystal in our DFT code (4 atoms): 11 s on 16 vCPUs (Intel Xeon).", "melt, quench and vibrations of the glass with PET-MAD, 6 runs (99 atoms): 1,389 to 1,573 s each on 4 vCPUs (AMD EPYC).", "r²SCAN relaxation of the glass in our DFT code, 6 runs (99 atoms): 199 to 1,887 s each on 16 vCPUs (Intel Xeon).", "levels of the glass in our DFT code, once with HSE06 and twice with dielectric-dependent PBE0, 6 runs (99 atoms): 348 to 487 s each on 16 vCPUs (Intel Xeon).", "melt and quench of the insulator on the channel with PET-MAD, 10 runs (285 atoms): 791 to 1,974 s each on 16 vCPUs (AMD EPYC, Intel Xeon).", "r²SCAN relaxation of the stack in our DFT code, 10 runs (375 atoms): 391 to 1,023 s each on 16 vCPUs (AMD EPYC, Intel Xeon)."]}